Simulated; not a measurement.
{"formula": "Sr2ZnSbAs", "space_group": "P2_1/m", "property": "effective masses", "method": {"name": "r²SCAN+rVV10 without spin–orbit coupling or phonons, as the bare bands' conductivity masses, averaged over each edge's carriers at 300 K", "program": "The DFT code and BoltzTraP2 26.3.1", "known_error": "In our tests against HSE06 with spin–orbit coupling, r²SCAN's mean masses were 8% off for the electrons of 12 semiconductors and 13% off for the holes of nine, which were mostly too light."}, "notes": ["A carrier's mass is the harmonic mean over directions.", "The distance to the next band is the least at one k-point, among the states within 0.1 eV of the edge.", "Spin–orbit coupling on its heavy atoms can change the masses markedly.", "Coordinates of k are in the reciprocal axes of the conventional cell.", "The remaining notes are on the crystal's structure and ground state.", "Without spin–orbit coupling, a narrow gap in r²SCAN+rVV10 of a compound of Sb, Te, Hg or Tl can be too wide as well as too narrow."], "values": {"electron_mass_mₑ": 0.62, "electron_masses_by_direction_mₑ": {"along b": 0.49, "at 5° from the normal to the bc plane": 0.53, "at 5° from c": 1.1}, "electron_density_of_states_mass_mₑ": 1.7, "effective_density_of_conduction_states_at_300_K_per_cm3": 5.6e+19, "conduction_bottom_at": "near k = (0.31, 0.47, −0.17)", "distance_to_the_next_conduction_band_eV": 0.0, "hole_mass_mₑ": 0.23, "hole_masses_by_direction_mₑ": {"along b": 0.095, "at 5° from the normal to the ab plane": 0.64, "at 5° from a": 0.91}, "hole_density_of_states_mass_mₑ": 0.36, "effective_density_of_valence_states_at_300_K_per_cm3": 5.3e+18, "valence_top_at": "Γ", "distance_to_the_next_valence_band_eV": 0.5}, "structure": {"cell": {"a": 7.617, "b": 4.459, "c": 9.41, "beta": 106.49}, "sites": [["Sr", "2e", 0.1884, 0.25, 0.3991], ["Sr", "2e", 0.2304, 0.25, 0.9683], ["Zn", "2e", 0.5075, 0.25, 0.7343], ["Sb", "2e", 0.6929, 0.25, 0.3028], ["As", "2e", 0.8269, 0.25, 0.8234]], "relaxed_in": "r²SCAN+rVV10", "starting_structure": "a calculated one from the Alexandria database"}, "ground_state": {"method": "r²SCAN+rVV10", "program": "dft", "energy_above_hull_meV_per_atom": 41, "magnetic_order": "none"}, "run_times": {"this_property": ["r²SCAN+rVV10 single point with band energies, 6 runs (10 atoms, 72 k-points): from 10 s (bands at 52 k-points) to 28 s (bands at 320 k-points) on 16 vCPUs, summing to 1.7 min.", "r²SCAN+rVV10 single point with band energies (10 atoms, 72 k-points, bands at 1 k-point): 12 s on 4 vCPUs (AMD EPYC).", "BoltzTraP2, band interpolation and Boltzmann transport (10 atoms, 3 bands, 799 irreducible k-points): 22 s on 4 vCPUs (Intel Xeon).", "Together these used 29 vCPU-minutes."]}}